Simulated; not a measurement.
{"formula": "K3V(O2)4", "space_group": "I-42m", "property": "relaxed structure and formation energy", "method": {"name": "r²SCAN", "program": "dft", "known_error": "On oxides and halides in our tests, it missed measured formation enthalpies by 0.07 eV per atom and volumes by 1% on average. Its competing phases and elements may have used one too. Put on one zero, their energies agreed within 0.13 meV per atom in nine of ten, but about one magnetic run in fifty ended in another state."}, "notes": ["A learned potential took the relaxation's first steps, and DFT finished it. No distortion of lower symmetry was looked for, except any that an order of spins or orbitals brings, so the crystal may be unstable against one.", "The hull is built from a list of measured and predicted phases of these elements, in the same method. Most of those were relaxed by a learned potential and then loosely by DFT, which in a few left the potential's cell as it was.", "In our tests the cohesive energies of 22 transition metals missed by 0.4 eV per atom on average, and a compound carries its elements' errors in proportion.", "A label such as K1 counts that element's sites, in the structure's order.", "The formation energy is relative to bcc K, bcc V and O₂ molecules.", "Our list of phases has no other structure of this formula, so none was compared.", "The relaxed crystal is itself among the listed phases, one from the Materials Project.", "The gap in r²SCAN is typically 20 to 30% too narrow, by our tests."], "values": {"formation_energy_eV_per_atom": -1.432, "energy_above_hull_meV_per_atom": 159, "cohesive_energy_eV_per_atom": 3.93, "band_gap_eV": 1.46, "gap_is_direct": false, "least_direct_gap_eV": 1.65, "density_g_per_cm3": 2.88, "volume_Å3_per_atom": 14.21, "magnetic_order": "none", "dimensions_of_bonding": 3, "is_polar": false, "nearest_neighbours_Å": {"O–O": 1.45, "V–O": 1.89, "K–O": 2.66}, "neighbours": {"K1": "8 O (4 at 2.72 and 4 at 2.80 Å)", "K2": "12 O (4 at 2.66, 4 at 3.01 and 4 at 3.13 Å)", "V": "8 O (4 at 1.89 and 4 at 1.94 Å)", "O1": "1 O at 1.45 Å, 1 V at 1.89 Å (O–O–V 69°) and 3 K (2 at 2.66 and 1 at 2.72 Å)", "O2": "1 O at 1.45 Å, 1 V at 1.94 Å (O–O–V 66°) and 5 K (1 at 2.80, 2 at 3.01 and 2 at 3.13 Å)"}, "shortest_distances_of_other_pairs_Å": {"K–K": 3.8, "K–V": 3.8}, "lowest_mixture_of_other_formulas": [{"formula": "K3VO4", "space_group": "Pnma", "share_of_atoms": 0.667, "formation_energy_eV_per_atom": -2.372, "structure_is_by_analogy": true}, {"formula": "O2", "space_group": "C2/m", "share_of_atoms": 0.333, "formation_energy_eV_per_atom": -0.028, "structure_is_from": "the Materials Project"}], "energy_above_that_mixture_meV_per_atom": 159}, "structure": {"cell": {"a": 6.703, "c": 7.592}, "sites": [["K", "2a", 0, 0, 0], ["K", "4d", 0, 0.5, 0.25], ["V", "2b", 0, 0, 0.5], ["O", "8i", 0.135, 0.135, 0.3162], ["O", "8i", 0.2043, 0.2043, 0.4866]], "relaxed_in": "r²SCAN", "before_relaxation": {"source": "a calculated one from the Materials Cloud three-dimensional crystals database, as copied in the data set Massive Atomic Diversity", "space_group": "I-42m", "cell": {"a": 6.669, "c": 7.575}, "sites": [["K", "2a", 0, 0, 0], ["K", "4d", 0, 0.5, 0.25], ["V", "2b", 0, 0, 0.5], ["O", "8i", 0.1357, 0.1357, 0.3153], ["O", "8i", 0.2047, 0.2047, 0.4862]]}}, "notes_on_the_results": {"notes": ["No moments survive from a start with parallel spins.", "The band gap is indirect, from the zone-boundary point k = (0.5, 0.5, 0) to the zone-boundary point k = (0, 0, 1). The least direct gap lies at the zone-boundary point k = (0, 0, 1). Here k is in the reciprocal axes of the conventional cell."]}, "run_times": {"relaxation_and_ground_state": ["r²SCAN single point, 2 runs (12 atoms): 13 s (6×6×6 k-mesh) and 14 s (75 k-points, spin-polarised) on 4 vCPUs (AMD EPYC).", "r²SCAN relaxation (12 atoms, 75 k-points, 8 steps): 14 s on 4 vCPUs (AMD EPYC).", "r²SCAN single point with band energies, 3 runs (12 atoms, 75 k-points): from 11 s (bands at 25 k-points) to 15 s (bands at 59 k-points) on 4 vCPUs (AMD EPYC), summing to 39 s.", "Together these used 5.3 vCPU-minutes."]}}